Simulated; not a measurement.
{"formula": "Fr3LaF6", "space_group": "C2/m", "property": "refractive index and optical absorption", "method": {"name": "r²SCAN with spin–orbit coupling, by independent particles, with the shift that would give HSE06's gap without the coupling, and without excitons, local fields or phonons", "program": "dft", "known_error": "In our tests it missed 15 measured gaps of compounds of Tl, Pb or Bi by 0.4 eV on average, mostly too low, and eight refractive indices were 4% too high."}, "notes": ["Each transition is smeared by 0.1 eV, which limits how well an onset is placed.", "r²SCAN misplaces the f levels of La, so the transitions from or to them are unreliable.", "The onsets rest on HSE06's gap, which is too narrow in such halides, and leave out excitons, which lower a real edge and so take back part of that error. In our tests on five, that gap lay from 1.5 eV under the measured edge of absorption to 0.3 above it.", "The remaining notes are on the crystal's structure and ground state.", "Nearly all the compounds of Fr from which the hull is built are copies of like elements' compounds, so a missing competing phase is likelier than usual.", "The gap of a halide in r²SCAN is typically 25 to 35% too narrow, by our tests.", "With spin–orbit coupling a gap in r²SCAN is usually too narrow, so it needn't be nearer the real one than the gap without."], "structure": {"cell": {"a": 12.303, "b": 7.14, "c": 7.366, "beta": 123.88}, "sites": [["Fr", "2a", 0, 0, 0], ["Fr", "4i", 0.2452, 0, 0.7292], ["La", "2d", 0, 0.5, 0.5], ["F", "4i", 0.2903, 0, 0.1797], ["F", "8j", 0.0677, 0.2726, 0.3559]], "relaxed_in": "r²SCAN", "starting_structure": "a guess, made by putting other elements into another crystal's structure, with its cell estimated from like compounds, by learned potentials and a fit to DFT's volumes"}, "values": {"refractive_index_at_long_wavelengths": 1.48, "electronic_permittivity": 2.18, "refractive_index_at_589_nm": 1.49, "birefringence_at_long_wavelengths": 0.004, "birefringence_at_589_nm": 0.004, "abbe_number": 63, "onset_of_direct_absorption_at_1_per_μm_eV": 7.49, "onset_above_band_gap_eV": 0.67, "onset_of_direct_absorption_at_10_per_μm_eV": 8.39, "direct_absorption_at_589_nm_per_μm": 0, "efficiency_of_an_ideal_solar_cell_0.5_μm_thick_by_direct_absorption_percent": 0.0}, "ground_state": {"method": "r²SCAN", "program": "dft", "energy_above_hull_meV_per_atom": 21, "magnetic_order": "none"}, "notes_on_the_results": {"notes": ["Every transition is moved up by 1.10 eV, which without the coupling would make the least direct gap 7.06 eV, as in HSE06. The coupling narrows r²SCAN's least direct gap by 0.24 eV, to 5.72 eV, which the shift makes 6.82 eV. It narrows r²SCAN's band gap by 0.24 eV, and the same change turns the 7.06 eV in HSE06 into 6.82 eV.", "Direct absorption that is under 1 per μm, but can still matter in a thick piece, begins at the least direct gap of 6.82 eV.", "Some polarisation reaches 1 per μm at 7.45 eV, and at 7.56 eV all of them do, a spread of 0.11 eV. The first polarisation lies at 18° from c and the last nearly perpendicular to the bc plane, 80° apart.", "Up to 14 eV, the mean ε₂, smoothed by 0.1 eV, has peaks of 2.9 at 10.4 eV and 2.9 at 12.6 eV.", "Without the coupling, by the same functional and shift, absorption would reach 1 per μm at 7.65 eV, which is 0.59 eV above its band gap of 7.06 eV; the spread between polarisations would be 0.13 eV; the index at 589 nm would be 1.53; the Abbe number would be 74.4; a film's efficiency would be 0.0%."]}, "run_times": {"this_property": ["r²SCAN single point (10 atoms, 36 k-points): 16 s on 4 vCPUs (Intel Xeon).", "HSE06 single point with band energies (10 atoms, 3×3×3 k-mesh, bands at 5 k-points): 17 s on 16 vCPUs (Intel Xeon).", "r²SCAN+SOC single point with band energies (10 atoms, 36 k-points, with a search for the band edges over many further k-points): 2.8 min on 16 vCPUs (Intel Xeon).", "r²SCAN+SOC single point with independent-particle optics (10 atoms, 48 k-points, 1,296-point k-mesh for the optics, 130 empty bands): 30 min on 16 vCPUs (Intel Xeon).", "r²SCAN single point with independent-particle optics (10 atoms, 48 k-points, 1,296-point k-mesh for the optics, 65 empty bands): 3.9 min on 16 vCPUs (Intel Xeon).", "r²SCAN single point with independent-particle optics (10 atoms, 4×4×4 k-mesh, 65 empty bands, k·p interpolation between the k-points): 15 min on 4 vCPUs (Intel Xeon).", "Together these used 11 vCPU-hours."]}}